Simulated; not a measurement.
{"formula": "GeS", "space_group": "Pnma", "property": "relaxed structure and ground state", "method": {"name": "revPBE", "program": "dft", "in_general": "The crystal is relaxed with density functional theory in a plane-wave PAW code, using revPBE, a GGA functional, with spin. DFT starts from a learned potential's guess (PET-MAD or PET-OMat) where that lies near the starting structure, and from the starting structure too where the guess goes far. A few collinear magnetic orders are tried wherever a moment survives, and the relaxation keeps the starting symmetry unless such an order lowers it. All this is at 0 K, for perfectly ordered crystals, without zero-point energy, spin–orbit coupling, a Hubbard U or long-range dispersion forces."}, "caution": "Some of these results are doubtful; see the notes after them.", "values": {"volume_Å3_per_atom": 36.24, "density_g_per_cm3": 2.4, "formation_energy_eV_per_atom": -0.228, "band_gap_eV": 1.81, "least_direct_gap_eV": 1.81, "magnetic_order": "none"}, "structure": {"cell": {"a": 16.545, "b": 3.613, "c": 4.85}, "sites": [["Ge", "4c", 0.1713, 0.25, 0.1628], ["S", "4c", 0.3115, 0.25, 0.9992]], "relaxed_in": "revPBE", "starting_structure": "a measured one from the Crystallography Open Database", "before_relaxation": {"space_group": "Pnma", "cell": {"a": 10.47, "b": 3.641, "c": 4.297}, "sites": [["Ge", "4c", 0.122, 0.25, 0.127], ["S", "4c", 0.3491, 0.25, 0.9989]]}}, "measured": ["The calculation began from the structure of COD 2107064 (Bissert and Hesse, Acta Crystallographica B 34, 1322, 1978)."], "notes_on_the_results": {"notes": ["Relaxed GeS: space group Pnma, 8 atoms in the primitive cell, 36.24 Å³ per atom, 2.40 g/cm³", "Neighbours: Ge has 3 S at 2.45 Å [GeS₃ trigonal pyramid]. S has 3 Ge at 2.45 Å. The shortest Ge–Ge distance is 3.61 Å.", "The strongest bonds, judged by their lengths, form layers, and the shortest contact between those is Ge–Ge at 6.16 Å.", "DFT ends in this structure from a learned potential's guess, which lay near the starting structure.", "Formation energy: −0.228 eV per atom, from Ge (space group Fd-3m) and orthorhombic S₈ (space group Fddd).", "Magnetism: no moments survive from a start with parallel spins.", "Band gap (revPBE): 1.81 eV, direct, at Γ."], "on_the_method": {"caveats": ["Its layers, chains or molecules are all but unbound in this functional, so its volume probably depends on where the relaxation stopped."]}}, "run_times": {"this_calculation": ["revPBE single point (8 atoms, 60 k-points, spin-polarised): 6 s on 4 vCPUs (Intel Xeon).", "revPBE relaxation, unconverged (8 atoms, 60 k-points, 30 steps): 61 s on 4 vCPUs (Intel Xeon).", "revPBE relaxation, 2 runs (8 atoms): 13 s (30 k-points, 2 steps) and 32 s (140 k-points, 7 steps) on 4 vCPUs (Intel Xeon).", "revPBE single point with band energies, 2 runs (8 atoms, 30 k-points): 3 s (bands at 4 k-points) and 9 s (bands at 66 k-points) on 4 vCPUs (Intel Xeon).", "Together these used 8.3 vCPU-minutes."]}}